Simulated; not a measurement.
{"formula": "Fe7O2F14", "space_group": "P-1", "property": "Bader charges", "method": {"name": "r²SCAN+U (U = 2.5 eV on Fe), with Bader's analysis of the density", "program": "our DFT code", "known_error": "In our tests on over 100 crystals, our DFT code's and VASP's mean charges of an element differed by 0.01 e in the median, and by about 0.3 e at most, in perchlorates, where our DFT code's match a calculation with all the electrons."}, "notes": ["Sites are numbered by element in the order of the structure's list, and are given only where an element's atoms differ by 0.05 e or more.", "A Bader charge is not an oxidation state: in a salt it's usually smaller, and in an alloy it also counts how the atoms share the space.", "Our own script averages the atoms' charges, and gives any maximum of the density on a bond between two like atoms of a non-metal or metalloid to those atoms.", "The remaining notes are on the crystal's structure and ground state.", "In our tests on five chlorides and bromides, the gap in r²SCAN with a U was up to 1.5 eV too narrow. We have tested no fluoride, whose gap may be several eV too narrow.", "r²SCAN+U can choose the wrong magnetic order, or give one to a crystal that really has none."], "structure": {"cell": {"a": 4.717, "b": 5.963, "c": 10.377, "alpha": 93.86, "beta": 90.16, "gamma": 92.14}, "sites": [["Fe", "1a", 0, 0, 0], ["Fe", "1c", 0, 0.5, 0], ["Fe", "1f", 0.5, 0, 0.5], ["Fe", "2i", 0.0127, 0.2329, 0.7431], ["Fe", "2i", 0.4962, 0.7185, 0.7489], ["O", "2i", 0.1659, 0.2496, 0.9098], ["F", "2i", 0.2367, 0.4734, 0.6805], ["F", "2i", 0.2395, 0.0242, 0.1856], ["F", "2i", 0.2374, 0.5149, 0.1688], ["F", "2i", 0.2442, 0.7882, 0.4029], ["F", "2i", 0.2546, 0.7271, 0.9195], ["F", "2i", 0.2557, -0.0016, 0.6595], ["F", "2i", 0.3169, 0.2373, 0.427]], "relaxed_in": "r²SCAN+U (U = 2.5 eV on Fe)", "starting_structure": "a calculated one from the Materials Project"}, "values": {"mean_charges_e": {"Fe": 1.87, "O": -1.21, "F": -0.76}, "charges_of_unlike_sites_e": {"Fe1": 1.54, "Fe2": 2.03, "Fe3": 2.14, "Fe4": 2.07, "Fe5": 1.63, "F1": -0.74, "F2": -0.8, "F3": -0.78, "F4": -0.73, "F5": -0.79, "F6": -0.77, "F7": -0.73}, "mean_basin_volumes_Å3": {"Fe": 8.7, "O": 14.7, "F": 14.3}}, "ground_state": {"method": "r²SCAN+U", "program": "our DFT code", "energy_above_hull_meV_per_atom": 76, "magnetic_order": "ferrimagnetic"}, "run_times": {"this_property": ["Our DFT code, r²SCAN+U single point with Bader charges (23 atoms, 144 k-points, spin-polarised): 1.8 min on 16 vCPUs (AMD EPYC)."]}}